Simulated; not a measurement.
{"formula": "HgBr", "space_group": "I4/mmm", "property": "orbital make-up of the electronic states", "method": {"name": "r²SCAN+rVV10, with Löwdin's projections of the states", "program": "our DFT code", "known_error": "In our tests on 61 crystals, our DFT code and VASP agreed within 0.05 eV on a centre and 1 point on a share nine times in ten, but another choice of orbitals often changes a share by 10 to 60% of itself, and typically moves a centre by 0.1 eV, or by 0.3 for an early metal's d and 0.7 for a metal's p."}, "notes": ["Our DFT code projects the states on free atoms' orbitals, made orthogonal by Löwdin's method, and our own script averages over energy, so counts and shares are approximate.", "A shell's centre is the mean energy of the middle 80% of its filled states, over all its element's atoms, and its marks are the means around their 10% and 90% points. Its count includes its share of the bonds, so a formally empty shell has one too.", "Energies are from the valence-band top, and states are counted down to −17 eV. A shell may have gaps between its marks, so its centre is a mean and needn't be a level. Weight in a distant band can pull a mark far out, and the centre too.", "The shares of the highest filled and the lowest empty state are means over any states that are degenerate with them. Those within 0.3 eV can differ, since a flatter band nearby can outweigh that state.", "These states are calculated without spin–orbit coupling, which would split Br 4p and Hg 5d.", "The remaining notes are on the crystal's structure and ground state.", "In a crystal of molecules, the gap in r²SCAN+rVV10 was typically 35 to 45% narrower than by G₀W₀ in our tests."], "caution": "Some of these results are doubtful; see the notes after them.", "values": {"filled_shells": {"Hg 5d": {"electrons_per_atom": 9.9, "centre_eV": -5.57, "lower_mark_eV": -6.7, "upper_mark_eV": -4.8}, "Br 4p": {"electrons_per_atom": 5.6, "centre_eV": -1.95, "lower_mark_eV": -4.4, "upper_mark_eV": -0.7}}, "shares_within_0.3_eV_of_the_valence_band_top_percent": {"Br 4p": 60, "Hg 5d": 4, "the rest": 37}, "shares_within_0.3_eV_of_the_conduction_band_bottom_percent": {"Br 4p": 25, "Hg 5d": 5, "the rest": 70}, "shares_of_the_highest_filled_state_percent": {"Br 4p": 61, "Hg 5d": 4, "the rest": 35}, "shares_of_the_lowest_empty_state_percent": {"Br 4p": 24, "Hg 5d": 5, "the rest": 70}}, "structure": {"cell": {"a": 4.605, "c": 11.262}, "sites": [["Hg", "4e", 0, 0, 0.1144], ["Br", "4e", 0, 0, 0.344]], "relaxed_in": "r²SCAN+rVV10", "starting_structure": "a measured one from the Crystallography Open Database"}, "ground_state": {"method": "r²SCAN+rVV10", "program": "our DFT code", "energy_above_hull_meV_per_atom": 0, "magnetic_order": "none"}, "notes_on_the_results": {"notes": ["The rest of the states lies in shells that aren't named, such as most elements' outer s, or in no orbital, as between the atoms. At the conduction-band bottom it is so large that the named shells are a poor description. Most metals' empty p shells aren't projected on, so their neighbours' counts and shares take in part of that weight."]}, "run_times": {"this_property": ["Our DFT code, r²SCAN+rVV10 single point with density of states (4 atoms, 6×6×6 k-mesh, 13×13×13 k-mesh for the density of states): 21 s on 4 vCPUs (Intel Xeon)."]}}